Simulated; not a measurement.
{"formula": "CrGe", "space_group": "P2_13", "property": "relaxed structure and formation energy", "method": {"name": "r²SCAN", "program": "dft", "known_error": "On magnetic metals in our tests, it missed measured formation enthalpies by 0.08 eV per atom and volumes by 2% on average. Its competing phases and elements may have used one too. Put on one zero, their energies agreed within 0.13 meV per atom in nine of ten, but about one magnetic run in fifty ended in another state."}, "notes": ["A learned potential took the relaxation's first steps, and DFT finished it. No distortion of lower symmetry was looked for, except any that an order of spins or orbitals brings, so the crystal may be unstable against one.", "The hull is built from a list of measured and predicted phases of these elements, in the same method. Most of those were relaxed by a learned potential and then loosely by DFT, which in a few left the potential's cell as it was.", "In our tests the cohesive energies of 22 transition metals missed by 0.4 eV per atom on average, and a compound carries its elements' errors in proportion.", "The states at the Fermi level are averaged over about 0.1 eV.", "Our list of phases has no other structure of this formula, so none was compared.", "r²SCAN puts the magnetic metals Cr, Fe and Co too low in energy beside many of their compounds, so one that has been made can seem unstable, most of all where that element is among its competing phases. In our tests, the formation energies of CoSb, Co₂P, Zr₂Co, HfCo₂, FeGe, FeSi and Cr₃Si lay about 0.1 to 0.2 eV per atom above measured ones, but those of Pt's alloys with Cr or Fe (CrPt₃, FePt, FePt₃ and Fe₃Pt) lay about as far below.", "A non-collinear magnetic order, of which none was calculated, may be lower.", "r²SCAN can give a metal moments that are too large, or that the real one lacks, and can choose the wrong order.", "r²SCAN's large moments on Cr made several metals' volumes over 5% too large in our tests."], "caution": "Some of these results are doubtful; see the notes after them.", "structure": {"cell": {"a": 4.895}, "sites": [["Cr", "4a", 0.1128, 0.1128, 0.1128], ["Ge", "4a", 0.4039, 0.4039, 0.4039]], "relaxed_in": "r²SCAN", "before_relaxation": {"source": "a calculated one from the Materials Project", "space_group": "P2_13", "cell": {"a": 4.768}, "sites": [["Cr", "4a", 0.1129, 0.1129, 0.1129], ["Ge", "4a", 0.4051, 0.4051, 0.4051]]}}, "values": {"formation_energy_eV_per_atom": 0.06, "energy_above_hull_meV_per_atom": 69, "cohesive_energy_eV_per_atom": 3.62, "band_gap_eV": 0.0, "states_at_fermi_level_per_eV_per_atom": 0.36, "unenhanced_sommerfeld_coefficient_mJ_per_K2_per_mol_of_atoms": 0.85, "density_g_per_cm3": 7.06, "volume_Å3_per_atom": 14.67, "magnetic_order": "antiferromagnetic", "kind_of_order_is_decided_in_this_method": true, "net_moment_μB_per_formula_unit": 0.0, "dimensions_of_bonding": 3, "is_polar": false, "nearest_neighbours_Å": {"Cr–Ge": 2.47}, "neighbours": {"Cr": "7 Ge (1 at 2.47, 3 at 2.58 and 3 at 2.73 Å) and 6 Cr at 3.00 Å", "Ge": "7 Cr (1 at 2.47, 3 at 2.58 and 3 at 2.73 Å)"}, "shortest_distances_of_other_pairs_Å": {"Ge–Ge": 3.02}, "lowest_mixture_of_other_formulas": [{"formula": "Cr5Ge3", "space_group": "I4/mcm", "share_of_atoms": 0.8, "formation_energy_eV_per_atom": -0.012, "structure_is_from": "the Materials Project"}, {"formula": "Ge", "share_of_atoms": 0.2}], "energy_above_that_mixture_meV_per_atom": 69}, "measured": ["Measurements find no magnetic order, down to 1.8 K, by magnetic susceptibility, on a single crystal (Klotz et al., Physical Review B, 2019).", "The measured Debye temperature is 480 K, from the low-temperature heat capacity, on a single crystal (Klotz et al., Physical Review B, 2019)."], "notes_on_the_results": {"notes": ["The formation energy is relative to antiferromagnetic bcc Cr and diamond Ge.", "The relaxed crystal is itself among the listed phases, one from the Materials Project, and the Materials Project or the COD lists a sample in its space group.", "In its magnetic order, a distortion strains the crystal by up to 0.4% and shifts atoms by up to 0.07 Å, which is averaged out in the structure that is given."]}, "run_times": {"relaxation_and_ground_state": ["r²SCAN single point, 10 runs (8 atoms): from 8 s (5×5×5 k-mesh, spin-polarised) to 24 s (864 k-points, spin-polarised) on 4 vCPUs (AMD EPYC), summing to 2.6 min.", "r²SCAN single point, 22 runs (spin-polarised): from 10 s (16 atoms, 216 k-points, light settings) to 40 s (16 atoms, 432 k-points) on 16 vCPUs (AMD EPYC), summing to 6.7 min.", "r²SCAN relaxation, 8 runs (spin-polarised): from 7 s (8 atoms, 432 k-points, 6 steps) to 95 s (16 atoms, 144 k-points, 13 steps) on 16 vCPUs (AMD EPYC), summing to 5.3 min.", "r²SCAN single point with band energies (8 atoms, 864 k-points, bands at 534 k-points, spin-polarised): 53 s on 16 vCPUs (AMD EPYC).", "Together these used 3.6 vCPU-hours."]}}